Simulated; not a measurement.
{"formula": "Ba2Pt4Sn3As", "space_group": "P-4m2", "property": "orbital make-up of the electronic states", "method": {"name": "r²SCAN, with Löwdin's projections of the states", "program": "our DFT code", "known_error": "In our tests on 61 crystals, our DFT code and VASP agreed within 0.05 eV on a centre and 1 point on a share nine times in ten, but another choice of orbitals often changes a share by 10 to 60% of itself, and typically moves a centre by 0.1 eV, or by 0.3 for an early metal's d and 0.7 for a metal's p."}, "notes": ["Our DFT code projects the states on free atoms' orbitals, made orthogonal by Löwdin's method, and our own script averages over energy, so counts and shares are approximate.", "A shell's centre is the mean energy of the middle 80% of its filled states, over all its element's atoms, and its marks are the means around their 10% and 90% points. Its count includes its share of the bonds, so a formally empty shell has one too.", "Energies are from the Fermi level, and states are counted down to −12 eV, or −17 for Ba 5p, Sn 5s, Sn 5p, As 4s and As 4p. A shell may have gaps between its marks, so its centre is a mean and needn't be a level. Weight in a distant band can pull a mark far out, and the centre too.", "Densities of states are of both spins, and are converged to about 5%, except beside narrow peaks and in dips. Those at the Fermi level are averaged over about 0.1 eV, so beside a steep edge they take in its tail.", "The rest of the states lies in shells that aren't named, such as most elements' outer s, or in no orbital, as between the atoms. Most metals' empty p shells aren't projected on, so their neighbours' counts and shares take in part of that weight.", "The empty d shell of Ba is projected on for the shares, and not for the counts.", "The d shell of Ba is wide enough to take in part of the neighbours' states, so its weight at the Fermi level can be too high.", "These states are calculated without spin–orbit coupling, which would split Ba 5p, Pt 5d and Sn 5p."], "structure": {"cell": {"a": 4.761, "c": 10.431}, "sites": [["Ba", "2g", 0, 0.5, 0.255], ["Pt", "1a", 0, 0, 0], ["Pt", "1b", 0.5, 0.5, 0], ["Pt", "2g", 0, 0.5, 0.6156], ["Sn", "1c", 0.5, 0.5, 0.5], ["Sn", "2g", 0, 0.5, 0.8785], ["As", "1d", 0, 0, 0.5]], "relaxed_in": "r²SCAN", "starting_structure": "a calculated one from the Alexandria database"}, "values": {"filled_shells": {"Ba 5p": {"electrons_per_atom": 6.0, "centre_eV": -13.45, "lower_mark_eV": -13.7, "upper_mark_eV": -12.4}, "Pt 5d": {"electrons_per_atom": 9.1, "centre_eV": -3.3, "lower_mark_eV": -4.8, "upper_mark_eV": -1.8}, "Sn 5s": {"electrons_per_atom": 1.6, "centre_eV": -7.61, "lower_mark_eV": -9.1, "upper_mark_eV": -1.8}, "Sn 5p": {"electrons_per_atom": 2.9, "centre_eV": -3.23, "lower_mark_eV": -6.5, "upper_mark_eV": -0.4}, "As 4s": {"electrons_per_atom": 1.8, "centre_eV": -11.16, "lower_mark_eV": -12.6, "upper_mark_eV": -4.8}, "As 4p": {"electrons_per_atom": 3.7, "centre_eV": -3.59, "lower_mark_eV": -6.4, "upper_mark_eV": -0.8}}, "states_at_the_fermi_level_per_eV_per_atom": 0.5, "mean_states_per_eV_per_atom_in_ranges_from_the_fermi_level": {"−1.5 to 0 eV": 0.53, "−0.3 to 0 eV": 0.46, "0 to 0.3 eV": 0.47, "0 to 1.5 eV": 0.42}, "shares_at_the_fermi_level_percent": {"Sn 5p": 37, "Pt 5d": 25, "Ba 5d": 20, "As 4p": 5, "Sn 5s": 3, "As 4s": 1, "the rest": 8}, "states_at_the_fermi_level_per_eV_per_atom_of_its_element": {"Ba 5d": 0.51, "Pt 5d": 0.32, "Sn 5s": 0.056, "Sn 5p": 0.63, "As 4s": 0.032, "As 4p": 0.27}}, "ground_state": {"method": "r²SCAN", "program": "our DFT code", "energy_above_hull_meV_per_atom": 69, "magnetic_order": "none"}, "notes_on_the_results": {"notes": ["Within 1.5 eV of the Fermi level the density of states, per eV and atom and averaged over about 0.1 eV, is highest (0.68) at −1.40 eV. It stays above half of that from −1.68 to +1.03 eV, which reaches beyond those 1.5 eV. Within 1.5 eV of the Fermi level it is lowest (0.27) at +1.25 eV."]}, "run_times": {"this_property": ["Our DFT code, r²SCAN single point with density of states, 2 runs (10 atoms, 256 k-points, 1,372-point k-mesh for the density of states): 49 to 75 s each on 16 vCPUs (Intel Xeon).", "Of these, the runs added for the analysis of the shells (methods run: r²SCAN) used 13 vCPU-minutes.", "Of these, the runs added for the analysis of the Fermi level (methods run: r²SCAN) used 20 vCPU-minutes.", "A calculation may also rest on runs that weren't added for it."]}}